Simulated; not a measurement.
{"formula": "Cs3Au3Ga", "space_group": "C2/m", "property": "electric field gradients and quadrupole couplings", "method": {"name": "r²SCAN", "program": "dft", "known_error": "These runs use's own PAW data, which differ from the ground state's."}, "notes": ["The gradients are for atoms at rest. Vzz is the tensor's principal value of largest size. A coupling is the size of eQVzz/h, for the isotope's tabulated quadrupole moment Q (Stone, IAEA, INDC(NDS)-0833, 2021). A site's number counts its element's sites in the structure's order.", "Spin–orbit coupling is left out, which can move the gradients at and beside Au. In our tests it moved some heavy elements' by next to nothing, and Bi's in Bi₂Se₃ by over half."], "caution": "Some of these results are doubtful; see the notes after them.", "structure": {"cell": {"a": 13.465, "b": 4.899, "c": 17.162, "beta": 114.86}, "sites": [["Cs", "4i", 0.0339, 0, 0.275], ["Cs", "4i", 0.1795, 0, 0.5828], ["Cs", "4i", 0.3728, 0, 0.8861], ["Au", "4i", 0.162, 0, 0.9498], ["Au", "4i", 0.3349, 0, 0.2495], ["Au", "4i", 0.4862, 0, 0.5797], ["Ga", "4i", 0.3377, 0, 0.0973]], "relaxed_in": "r²SCAN", "starting_structure": "a calculated one from the Alexandria database"}, "values": {"sites": {"Cs1": {"Vzz_1e21_V_per_m2": 3.5, "asymmetry": 0.97, "isotope": "133Cs", "quadrupole_coupling_size_MHz": 0.29, "highest_NQR_line_MHz": 0.056}, "Cs2": {"Vzz_1e21_V_per_m2": 3.62, "asymmetry": 0.92, "isotope": "133Cs", "quadrupole_coupling_size_MHz": 0.3, "highest_NQR_line_MHz": 0.059}, "Cs3": {"Vzz_1e21_V_per_m2": 6.19, "asymmetry": 0.71, "isotope": "133Cs", "quadrupole_coupling_size_MHz": 0.513, "highest_NQR_line_MHz": 0.104}, "Au1": {"Vzz_1e21_V_per_m2": 28.5, "asymmetry": 0.93, "Vzz_axis": "at 75° to its shortest bond (to Ga)", "isotope": "197Au", "quadrupole_coupling_size_MHz": 376, "highest_NQR_line_MHz": 214}, "Au2": {"Vzz_1e21_V_per_m2": -22.1, "asymmetry": 0.63, "Vzz_axis": "at 21° to its shortest bond (to Ga)", "isotope": "197Au", "quadrupole_coupling_size_MHz": 292, "highest_NQR_line_MHz": 155}, "Au3": {"Vzz_1e21_V_per_m2": 20.8, "asymmetry": 0.71, "Vzz_axis": "along b", "isotope": "197Au", "quadrupole_coupling_size_MHz": 275, "highest_NQR_line_MHz": 149}, "Ga": {"Vzz_1e21_V_per_m2": 8.05, "asymmetry": 0.98, "isotope": "69Ga", "quadrupole_coupling_size_MHz": 33.3, "highest_NQR_line_MHz": 19.1}}}, "ground_state": {"method": "r²SCAN", "program": "dft", "energy_above_hull_meV_per_atom": 40, "magnetic_order": "none"}, "notes_on_the_results": {"notes": ["By Löwdin's projections in the DFT code, Au1's d orbitals hold 9.64 electrons, and dxy + dx²−y² − (dxz + dyz)/2 − dz² is −0.09, with z along the axis of Vzz; Au2's d orbitals hold 9.75 electrons, and dxy + dx²−y² − (dxz + dyz)/2 − dz² is +0.06, with z along the axis of Vzz; Au3's d orbitals hold 9.78 electrons, and dxy + dx²−y² − (dxz + dyz)/2 − dz² is 0.00, with z along the axis of Vzz. These counts move charge from anions to cations, so they compare only between sites with like neighbours, and to about 0.03 electron. A positive imbalance makes Vzz more positive, but uneven p orbitals, which aren't counted, often outweigh it.", "The gradient at Au1, Au2 and Au3 is less sure than the known error says. Those of linear gold(I) were 11 to 38% too small, and those of square-planar gold(III) up to 1.9 mm/s off, most of all where the measured one is near zero.", "At Cs1, Cs2, Cs3 and Ga, a coarser mesh of k-points may change the gradient by up to a quarter, or by 0.04 × 10²¹ V/m² where it is small.", "Where the asymmetry is near 1, Vzz's sign and axis say little.", "The remaining notes are on the crystal's structure and ground state.", "The crystal's relaxation moved far from the starting structure."]}, "run_times": {"this_property": ["r²SCAN single point with electric field gradients (14 atoms, 432 k-points): 43 s on 16 vCPUs (Intel Xeon).", "r²SCAN single point with electric field gradients on a coarser k-mesh as a check (14 atoms, 200 k-points): 98 s on 4 vCPUs (Intel Xeon).", "r²SCAN single point (14 atoms, 200 k-points): 34 s on 16 vCPUs (Intel Xeon).", "Together these used 27 vCPU-minutes."]}}